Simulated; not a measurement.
{"formula": "Li2CoW2O8", "space_group": "P-1", "property": "altermagnetism and spin splitting", "method": {"name": "r²SCAN+U (U = 2.3 eV on Co and 3 eV on W)", "program": "dft", "known_error": "Its classing of a given order agreed with a second analysis for all 137 antiferromagnets in our tests, so it is as sure as the calculated order and structure."}, "notes": ["In the calculated order, spins are opposed in all of the Co–Co pairs at 4.92 Å and in none at 5.62 Å. The real crystal's pattern can be another.", "The values leave out spin–orbit coupling.", "The remaining notes are on the crystal's structure and ground state.", "In our tests on oxides, the gap in r²SCAN with a U missed measured ones by 0.5 eV on average, and was about as often too wide as too narrow.", "r²SCAN+U can choose the wrong magnetic order, or give one to a crystal that really has none."], "structure": {"cell": {"a": 4.924, "b": 5.623, "c": 5.865, "alpha": 108.88, "beta": 91.54, "gamma": 115.61}, "sites": [["Li", "2i", 0.4692, 0.9301, 0.2549], ["Co", "1a", 0, 0, 0], ["W", "2i", 0.2366, 0.4657, 0.6658], ["O", "2i", 0.0137, 0.7522, 0.1922], ["O", "2i", 0.0507, 0.7215, 0.6663], ["O", "2i", 0.4571, 0.2769, 0.5432], ["O", "2i", 0.4697, 0.2414, 0.0781]], "relaxed_in": "r²SCAN+U (U = 2.3 eV on Co and 3 eV on W)", "starting_structure": "a measured one from the Crystallography Open Database"}, "values": {"is_altermagnet": false, "largest_spin_moment_within_a_sphere_μB": 2.61}, "ground_state": {"method": "r²SCAN+U", "program": "dft", "energy_above_hull_meV_per_atom": 0, "magnetic_order": "antiferromagnetic"}, "notes_on_the_results": {"notes": ["It isn't an altermagnet, since a translation takes one spin's atoms to the other's, which makes the two spins' bands the same at every k-point. None of the orders that were searched is one."]}}